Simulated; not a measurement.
{"formula": "BaWO4", "space_group": "I4_1/a", "property": "the gap in a hybrid whose share of exact exchange follows the crystal's screening", "method": {"name": "a dielectric-dependent hybrid, starting from the crystal as relaxed in r²SCAN", "program": "dft", "run_in": "DD-r²SCANH with spin–orbit coupling", "in_general": "DD-r²SCANH is r²SCAN with a share 1/ε∞ of exact exchange at every range. Elements beyond Ni bring spin–orbit coupling, except beside some lanthanides. Zero-point motion, narrowing wide gaps by up to 1 eV, is omitted. Allowing for both, over 39 solids (Riemelmoser et al., 2026, Nat. Commun. 17, 8323) its mean error was 0.1 eV for gaps under 4.5 eV and 0.4 above. HSE06 rivals it only below 2 eV. The DFT code gives the permittivity and the levels, and our own scripts find the band edges among them.", "caveats": ["This hybrid has no fitted number, but its authors chose r²SCAN as its base by agreement with measured band gaps, and this crystal may have been among those compared."]}, "notes": ["The DFT code calculated the crystal as relaxed in r²SCAN, with no atom moved, in the dielectric-dependent hybrid DD-r²SCANH, which here is r²SCAN with 30.6% exact exchange at every range."], "values": {"band_gap_by_DD-r²SCANH_in_eV": 7.86, "excess_of_the_least_direct_gap_over_the_band_gap_by_DD-r²SCANH_in_eV": 0.06, "electronic_permittivity_by_r²SCAN": 3.27}, "structure": {"origin_choice": 2, "cell": {"a": 5.644, "c": 12.687}, "sites": [["Ba", "4a", 0, 0.25, 0.125], ["W", "4b", 0, 0.25, 0.625], ["O", "16f", 0.125, 0.0196, 0.7036]], "relaxed_in": "r²SCAN", "starting_structure": "a calculated one from the Materials Project"}, "notes_on_the_results": {"notes": ["That share is the inverse of the electronic permittivity, which by perturbation theory in r²SCAN is 3.27, the mean of the principal values 3.27, 3.27 and 3.27.", "Band gap in DD-r²SCANH, with spin–orbit coupling: 7.86 eV, indirect, from Γ to the zone-boundary point k = (0, 0, 1). The least direct gap is 7.92 eV, at Γ. Without the coupling the band gap is 7.91 eV. Here k is in the reciprocal axes of the conventional cell."]}, "run_times": {"this_calculation": ["r²SCAN DFPT permittivity and Born charges with their ground state (12 atoms, 4×4×4 k-mesh): 54 s on 16 vCPUs (Intel Xeon).", "r²SCAN-based global hybrid single point with band energies (12 atoms, 32 k-points, bands at 5 k-points): 26 s on 16 vCPUs (AMD EPYC).", "r²SCAN+SOC single point with band energies (12 atoms, 32 k-points, with a search for the band edges over many further k-points): 49 s on 16 vCPUs (AMD EPYC).", "r²SCAN-based global hybrid+SOC single point (12 atoms, 32 k-points): 82 s on 16 vCPUs (AMD EPYC).", "Together these used 56 vCPU-minutes."]}}